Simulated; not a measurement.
{"formula": "Ca6Zn5Ge", "space_group": "Cmmm", "property": "relaxed structure and formation energy", "method": {"name": "r²SCAN", "program": "dft", "known_error": "On alloys and other crystals with few anions or none in our tests, it missed measured formation enthalpies by 0.05 eV per atom and volumes by 1.5% on average. Its competing phases and elements may have used any of our builds. Put on one zero, their energies agreed within 0.13 meV per atom in nine of ten, but about one magnetic run in fifty ended in another state."}, "notes": ["A learned potential took the relaxation's first steps, and DFT finished it. No distortion of lower symmetry was looked for, except any that an order of spins or orbitals brings, so the crystal may be unstable against one.", "The hull is built from a list of measured and predicted phases of these elements, in the same method. Most of those were relaxed by a learned potential and then loosely by DFT, which in a few left the potential's cell as it was.", "The states at the Fermi level are averaged over about 0.1 eV.", "A label such as Ca1 counts that element's sites, in the structure's order.", "The formation energy is relative to fcc Ca, hcp Zn and diamond Ge.", "Our list of phases has no other structure of this formula, so none was compared."], "structure": {"cell": {"a": 5.14, "b": 15.48, "c": 7.295}, "sites": [["Ca", "4k", 0, 0, 0.2539], ["Ca", "8n", 0, 0.3355, 0.2495], ["Zn", "2b", 0.5, 0, 0], ["Zn", "4i", 0, 0.1674, 0], ["Zn", "4j", 0, 0.1737, 0.5], ["Ge", "2c", 0.5, 0, 0.5]], "relaxed_in": "r²SCAN", "before_relaxation": {"source": "a calculated one from the Alexandria database", "space_group": "Cmmm", "cell": {"a": 5.15, "b": 15.458, "c": 7.429}, "sites": [["Ca", "4k", 0, 0, 0.2523], ["Ca", "8n", 0, 0.3353, 0.2487], ["Zn", "2b", 0.5, 0, 0], ["Zn", "4i", 0, 0.1671, 0], ["Zn", "4j", 0, 0.1703, 0.5], ["Ge", "2c", 0.5, 0, 0.5]]}}, "values": {"formation_energy_eV_per_atom": -0.318, "energy_above_hull_meV_per_atom": 68, "cohesive_energy_eV_per_atom": 2.3, "band_gap_eV": 0.0, "states_at_fermi_level_per_eV_per_atom": 0.46, "unenhanced_sommerfeld_coefficient_mJ_per_K2_per_mol_of_atoms": 1.09, "density_g_per_cm3": 3.66, "volume_Å3_per_atom": 24.18, "magnetic_order": "none", "dimensions_of_bonding": 3, "is_polar": false, "nearest_neighbours_Å": {"Ca–Zn": 3.1, "Ca–Ge": 3.13}, "neighbours": {"Ca1": "2 Ge at 3.14 Å, 6 Zn (2 at 3.17, 2 at 3.19 and 2 at 3.23 Å) and 6 Ca (1 at 3.59, 4 at 3.62 and 1 at 3.70 Å)", "Ca2": "7 Zn at 3.10 to 3.18 Å, 1 Ge at 3.13 Å and 6 Ca at 3.62 to 3.69 Å", "Zn1": "8 Ca (4 at 3.13 and 4 at 3.17 Å) [cube]", "Zn2": "8 Ca (4 at 3.15, 2 at 3.18 and 2 at 3.19 Å)", "Zn3": "8 Ca (2 at 3.10, 4 at 3.16 and 2 at 3.23 Å)", "Ge": "8 Ca (4 at 3.13 and 4 at 3.14 Å) [cube]"}, "shortest_distances_of_other_pairs_Å": {"Zn–Zn": 3.49, "Zn–Ge": 3.65}, "lowest_mixture_of_other_formulas": [{"formula": "CaZn", "space_group": "Pnma", "share_of_atoms": 0.5, "formation_energy_eV_per_atom": -0.252, "structure_is_by_analogy": true}, {"formula": "CaZn2", "space_group": "Imma", "share_of_atoms": 0.25, "formation_energy_eV_per_atom": -0.318, "structure_is_from": "the Materials Project"}, {"formula": "Ca2Ge", "space_group": "Pnma", "share_of_atoms": 0.25, "formation_energy_eV_per_atom": -0.723, "structure_is_from": "the Materials Project"}], "energy_above_that_mixture_meV_per_atom": 68}, "notes_on_the_results": {"notes": ["No lower state came from starting with parallel spins."]}, "run_times": {"relaxation_and_ground_state": ["The learned potential PET-MAD, first guess at the structure, which DFT may not use (12 atoms): 13 s on 4 vCPUs (AMD EPYC).", "r²SCAN single point, 2 runs (12 atoms): 13 s (144 k-points, light settings) and 26 s (48 k-points, spin-polarised) on 4 vCPUs (AMD EPYC).", "r²SCAN single point, 3 runs (12 atoms): from 10 s (144 k-points, spin-polarised, light settings) to 12 s (320 k-points) on 16 vCPUs (AMD EPYC), summing to 32 s.", "r²SCAN relaxation (12 atoms, 144 k-points, 4 steps): 9 s on 16 vCPUs (AMD EPYC).", "r²SCAN single point with band energies (12 atoms, 160 k-points, bands at 152 k-points): 22 s on 16 vCPUs (AMD EPYC).", "Together these used 20 vCPU-minutes."]}}